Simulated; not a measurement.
{"formula": "Ca6P3F", "space_group": "Cmc2_1", "property": "electric field gradients and quadrupole couplings", "method": {"name": "r²SCAN+rVV10", "program": "dft", "known_error": "In our tests on 74 crystals, none a known magnet or with a U, 83 quadrupole couplings lay typically 10% from the measured ones, but small ones can be far off, and in four salts with nearly degenerate d orbitals Fe's Mössbauer splittings were mostly 1.6 to 3 times too large."}, "notes": ["The gradients are for atoms at rest. Vzz is the tensor's principal value of largest size. A coupling is the size of eQVzz/h, for the isotope's tabulated quadrupole moment Q (Stone, IAEA, INDC(NDS)-0833, 2021). A site's number counts its element's sites in the structure's order.", "The gradients are those of the magnetic state, whose order, uneven filling of the orbitals or slight distortion can give a site a gradient or an asymmetry that the structure's symmetry forbids. Where it makes a site's atoms differ, the largest is given. An NQR line leaves out the hyperfine field of that order, which would split it.", "The remaining notes are on the crystal's structure and ground state.", "r²SCAN+rVV10 can give a metal moments that are too large, or that the real one lacks, and can choose the wrong order."], "caution": "Some of these results are doubtful; see the notes after them.", "structure": {"cell": {"a": 11.148, "b": 13.777, "c": 6.712}, "sites": [["Ca", "4a", 0, 0.04, 0], ["Ca", "4a", 0, 0.2235, 0.4961], ["Ca", "8b", 0.1592, 0.2684, 0.0095], ["Ca", "8b", 0.1616, 0.4761, 0.5143], ["P", "4a", 0, 0.3895, 0.2281], ["P", "8b", 0.1762, 0.1062, 0.2953], ["F", "4a", 0, 0.1894, 0.8452]], "relaxed_in": "r²SCAN+rVV10", "starting_structure": "a calculated one from the Alexandria database"}, "values": {"sites": {"Ca1": {"Vzz_1e21_V_per_m2": 3.01, "asymmetry": 0.31, "Vzz_axis": "at 24° to its shortest bond (to F)", "isotope": "43Ca", "quadrupole_coupling_size_MHz": 2.97, "highest_NQR_line_MHz": 0.629}, "Ca2": {"Vzz_1e21_V_per_m2": 1.43, "asymmetry": 0.54, "Vzz_axis": "along a", "isotope": "43Ca", "quadrupole_coupling_size_MHz": 1.41, "highest_NQR_line_MHz": 0.292}, "Ca3": {"Vzz_1e21_V_per_m2": -2.22, "asymmetry": 0.73, "Vzz_axis": "at 67° to its shortest bond (to F)", "isotope": "43Ca", "quadrupole_coupling_size_MHz": 2.19, "highest_NQR_line_MHz": 0.442}, "Ca4": {"Vzz_1e21_V_per_m2": -1.58, "asymmetry": 0.25, "Vzz_axis": "at 23° to its shortest bond (to P)", "isotope": "43Ca", "quadrupole_coupling_size_MHz": 1.56, "highest_NQR_line_MHz": 0.331}, "P1": {"Vzz_1e21_V_per_m2": -1.5, "asymmetry": 0.4}, "P2": {"Vzz_1e21_V_per_m2": 2.28, "asymmetry": 0.81}, "F": {"Vzz_1e21_V_per_m2": -0.5, "asymmetry": 0.35}}}, "ground_state": {"method": "r²SCAN+rVV10", "program": "dft", "energy_above_hull_meV_per_atom": 115, "magnetic_order": "ferromagnetic", "kind_of_order_is_decided_in_this_method": false}, "notes_on_the_results": {"notes": ["At P1, P2 and F, a coarser mesh of k-points may change the gradient by up to a quarter, or by 0.04 × 10²¹ V/m² where it is small.", "Where the asymmetry is near 1, Vzz's sign and axis say little.", "The remaining notes are on the crystal's structure and ground state.", "The magnetic order is undecided, since a rougher run with opposed spins, which are slight within the atomic spheres, ended near or below parallel spins and wasn't followed up."]}, "run_times": {"this_property": ["r²SCAN+rVV10 single point with electric field gradients, 2 runs (20 atoms, spin-polarised): 3.9 min (192 k-points) and 6.0 min (360 k-points) on 16 vCPUs (Intel Xeon)."]}}